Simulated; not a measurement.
{"formula": "MgS", "space_group": "Fm-3m", "property": "phonon-limited carrier mobility", "of": {"carriers": "holes"}, "method": {"name": "Iterated Boltzmann equation with all phonons and electron–phonon matrix elements in PBEsol at the structure given, dipoles and quadrupoles included, on bands that our own script fitted to HSE06's, with spin–orbit coupling in the bands but not in the permittivities", "program": "ABINIT 10.8.3, and our DFT code for HSE06's bands", "known_error": "It leaves out defects, dopants and two-phonon scattering, and in our tests on ten mobilities it gave 0.7 to 3.2 times the measured value, and typically 1.7 times."}, "notes": ["The remaining notes are on the crystal's structure and ground state.", "The gap in r²SCAN is typically 20 to 30% too narrow, by our tests."], "caution": "Some of these results are doubtful; see the notes after them.", "structure": {"cell": {"a": 5.204}, "sites": [["Mg", "4a", 0, 0, 0], ["S", "4b", 0.5, 0.5, 0.5]], "relaxed_in": "r²SCAN", "starting_structure": "a measured one from the Crystallography Open Database"}, "values": {"drift_mobility_300K_cm2_per_V_s": 17, "weighted_mobility_300K_cm2_per_V_s": 54, "diffusion_coefficient_300K_cm2_per_s": 0.44, "momentum_relaxation_time_300K_fs": 11, "acoustic_branches_share_of_resistance_to_nearest_5_percent": 15, "conductivity_mass_300K_in_electron_masses": 1.2, "density_of_states_mass_of_all_valleys_300K_in_electron_masses": 2.2, "effective_density_of_states_300K_1e19_per_cm3": 7.9, "modelled_seebeck_coefficient_at_1e18_per_cm3_300K_microvolt_per_K": 560, "modelled_highest_power_factor_300K_microwatt_per_cm_K2": 7.4, "electronic_permittivity": 4.9, "static_permittivity": 15.0, "highest_phonon_energy_meV": 51}, "ground_state": {"method": "r²SCAN", "program": "our DFT code", "energy_above_hull_meV_per_atom": 0, "magnetic_order": "none"}, "notes_on_the_results": {"notes": ["The power factor isn't converged with the carriers' mesh of wavevectors.", "The holes lie in one valley at Γ. The band nearest the gap holds 90% of the holes, and the next bands hold the rest.", "The permittivities are PBEsol's, with its gap widened by 1.12 eV, as much as HSE06 widens it between PBEsol's edges. 1/ε∞ − 1/ε₀, together with the polar phonons' energy, sets how strongly those of long wavelength scatter. At shorter wavelengths the scattering keeps more of PBEsol's own screening.", "The Seebeck coefficient and the power factor are from a model with these carriers alone, in which the conductivity is a power of the energy, fitted to the Boltzmann equation's solution. The power factor is the highest within the doping that the model covers, at about 10²⁰ per cm³. The model leaves out scattering by dopants, screening by their carriers, and phonon drag. In our tests on 19 samples of seven crystals, within the doping that it covers, it gave 0.3 to 1.4 times the measured Seebeck coefficients, and typically 0.8 times. It gave 1.2 to 6 times four measured power factors. Whether a crystal with so wide a gap can be doped that far isn't calculated. With a third as many wavevectors the power factor is 33% higher, so it isn't converged. On that mesh the mobility changes the other way, so the difference comes from the model's fitted exponent or the density-of-states mass.", "With PBEsol's own bands (conductivity mass 1.2 mₑ) and electronic permittivity (5.6), the mobility would be about the same. With a third as many wavevectors for the carriers, the mobility is 17% lower, so a finer mesh would probably raise it further.", "The remaining notes are on the crystal's structure and ground state.", "Learned potentials relaxed some other structures of this formula and put them higher, and DFT didn't calculate them, so one may still be lower."]}, "run_times": {"this_property": ["ABINIT, PBEsol search for band valleys with its ground state (2 atoms, bands with spin–orbit coupling): 54 s on 32 vCPUs (Intel Xeon).", "ABINIT, PBEsol DFPT electron–phonon coupling with its ground state and iterative Boltzmann mobilities (2 atoms, 5×5×5 q-mesh, k-meshes up to 42×42×42 near the band edge, bands with spin–orbit coupling): 7.8 min on 32 vCPUs (Intel Xeon)."]}}